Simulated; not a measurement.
{"formula": "YBO3", "space_group": "Pnma", "property": "effective masses", "method": {"name": "r²SCAN without spin–orbit coupling or phonons, as the bare bands' conductivity masses, averaged over each edge's carriers at 300 K", "program": "The DFT code and BoltzTraP2 26.3.1", "known_error": "In our tests against HSE06 with spin–orbit coupling, r²SCAN's mean masses were 8% off for the electrons of 12 semiconductors and 13% off for the holes of nine, which were mostly too light."}, "notes": ["A carrier's mass is the harmonic mean over directions.", "The distance to the next band is the least at one k-point, among the states within 0.1 eV of the edge.", "The remaining notes are on the crystal's structure and ground state.", "The gap in r²SCAN is typically 20 to 30% too narrow, by our tests."], "values": {"electron_mass_mₑ": 0.73, "electron_masses_by_direction_mₑ": {"along a": 0.58, "along c": 0.78, "along b": 0.89}, "electron_density_of_states_mass_mₑ": 0.7, "effective_density_of_conduction_states_at_300_K_per_cm3": 1.5e+19, "conduction_bottom_at": "Γ", "distance_to_the_next_conduction_band_eV": 0.03, "hole_mass_mₑ": 1.8, "hole_masses_by_direction_mₑ": {"along b": 0.88, "along a": 3.8, "along c": 4.2}, "hole_density_of_states_mass_mₑ": 2.2, "effective_density_of_valence_states_at_300_K_per_cm3": 8.2e+19, "valence_top_at": "Γ", "distance_to_the_next_valence_band_eV": 0.26}, "structure": {"cell": {"a": 6.447, "b": 8.387, "c": 4.44}, "sites": [["Y", "4a", 0, 0, 0], ["B", "4c", 0.1322, 0.25, 0.4711], ["O", "4c", 0.0322, 0.25, 0.1991], ["O", "8d", 0.1806, 0.1059, 0.6046]], "relaxed_in": "r²SCAN", "starting_structure": "a calculated one from the Materials Project"}, "ground_state": {"method": "r²SCAN", "program": "dft", "energy_above_hull_meV_per_atom": 44, "magnetic_order": "none"}, "notes_on_the_results": {"notes": ["The remaining notes are on the crystal's structure and ground state.", "The crystal lies 44 meV per atom above another structure of this formula, one from the Materials Project in space group Cmcm."]}, "run_times": {"this_property": ["r²SCAN single point with band energies, 5 runs (20 atoms, 54 k-points): from 7 s (bands at 250 k-points) to 11 s (bands at 320 k-points) on 16 vCPUs, summing to 44 s.", "BoltzTraP2, band interpolation and Boltzmann transport (20 atoms, 6 bands, 500 irreducible k-points): 5 s on 4 vCPUs (AMD EPYC).", "Together these used 12 vCPU-minutes."]}}